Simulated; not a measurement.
{"formula": "BaMoO3", "space_group": "Cm", "property": "effective masses", "method": {"name": "r²SCAN+U without spin–orbit coupling or phonons, as the bare bands' conductivity masses, averaged over each edge's carriers at 300 K", "program": "The DFT code and BoltzTraP2 26.3.1"}, "notes": ["A carrier's mass is the harmonic mean over directions.", "The distance to the next band is the least at one k-point, among the states within 0.1 eV of the edge.", "The moments are held in their order, which a real crystal may have lost at 300 K. Another order, even of nearly the same energy, can halve or double a heavy mass.", "Values are capped at 50 mₑ. A heavier mass is only rough, and the interpolation's noise can make it far too light.", "These masses can depend strongly on the U, and with the same U two codes differed by a quarter in one of our tests. Real carriers in such a crystal may hop as small polarons, which are left out.", "The remaining notes are on the crystal's structure and ground state.", "The gap in r²SCAN+U may be too narrow, but a U on Mo or W can also open a gap in a crystal that is really a metal.", "r²SCAN+U can choose the wrong magnetic order, or give one to a crystal that really has none.", "With a U, an order of the d orbitals can distort a crystal far more than it really does."], "caution": "Some of these results are doubtful; see the notes after them.", "structure": {"cell": {"a": 10.257, "b": 5.889, "c": 8.019, "beta": 115.58}, "sites": [["Ba", "2a", 0, 0, 0], ["Ba", "2a", 0.2111, 0, 0.6348], ["Ba", "2a", 0.429, 0, 0.2773], ["Mo", "2a", 0.592, 0, 0.7829], ["Mo", "2a", 0.7151, 0, 0.1356], ["Mo", "2a", 0.8324, 0, 0.4936], ["O", "2a", 0.4947, 0, 0.9573], ["O", "2a", 0.7038, 0, 0.6361], ["O", "2a", 0.9329, 0, 0.3142], ["O", "4b", 0.1905, 0.2698, 0.3091], ["O", "4b", 0.234, 0.2636, 0.9662], ["O", "4b", 0.4606, 0.2539, 0.6392]], "relaxed_in": "r²SCAN+U (U = 2.7 eV on Mo)", "starting_structure": "a calculated one from the Open Quantum Materials Database"}, "values": {"electron_mass_mₑ": 4.8, "electron_masses_by_direction_mₑ": {"along b": 1.7, "at 19° from the normal to the ab plane": 23, "at 19° from a": "over 50"}, "electron_density_of_states_mass_mₑ": 7.6, "effective_density_of_conduction_states_at_300_K_per_cm3": 5.3e+20, "distance_to_the_next_conduction_band_of_its_spin_eV": 0.12, "hole_mass_mₑ": 1.8, "hole_masses_by_direction_mₑ": {"at 13° from the normal to the ab plane": 0.68, "along b": 5.1, "at 13° from a": "over 50"}, "hole_density_of_states_mass_mₑ": 3.5, "effective_density_of_valence_states_at_300_K_per_cm3": 1.6e+20, "distance_to_the_next_valence_band_of_its_spin_eV": 0.46}, "ground_state": {"method": "r²SCAN+U", "program": "dft", "energy_above_hull_meV_per_atom": 107, "magnetic_order": "antiferromagnetic"}, "notes_on_the_results": {"notes": ["Electrons: 1.74 mₑ along b, 23.0 at 19° from the normal to the ab plane and 89 at 19° from a, with a harmonic mean of 4.76. Their density-of-states mass, with all bands and valleys, is 7.63 mₑ. At the edge's own wavevector, the next band of its spin lies 0.23 eV higher. Among the states within 0.1 eV of the edge, that vertical distance falls to about 0.12 eV.", "Holes: 0.68 mₑ at 13° from the normal to the ab plane, 5.11 along b and 140 at 13° from a, with a harmonic mean of 1.78. Their density-of-states mass, with all bands and valleys, is 3.48 mₑ. At the edge's own wavevector, the next band of its spin lies 0.63 eV lower. Among the states within 0.1 eV of the edge, that vertical distance falls to about 0.46 eV.", "The magnetic cell is twice as large as the crystal's primitive cell. That folds the bands, so the next band can be the same one, brought from another wavevector.", "The remaining notes are on the crystal's structure and ground state.", "The crystal's relaxation began in space group R-3m with 15 atoms in the primitive cell, and didn't keep that symmetry.", "The crystal lies 107 meV per atom above another structure of this formula, one built by analogy with a form of SrMoO₃, in space group P4/mmm.", "Another structure of this formula, one from the Materials Project in space group P4/mmm, lies 87 meV per atom below the crystal.", "A U works against bonds between atoms of Mo or W, and favours moments in their place: in our tests with r²SCAN, it removed the pairs of MoO₂'s measured structure, and took the real La₂Mo₂O₇ from 9 to 67 meV per atom above the hull. This crystal has such bonds, so its energy above the hull is probably too high. Here such atoms have moments and lie near enough to bond, so those moments, the structure and any gap may be false."], "on_the_method": {"known_error": "We have no test on magnets or on bands as narrow as its electrons', whose masses depend strongly on the functional and the U, and whose real carriers often hop as small polarons."}}, "run_times": {"this_property": ["r²SCAN+U single point with band energies, 5 runs (30 atoms, 108 k-points, spin-polarised): from 56 s (bands at 39 k-points) to 4.5 min (bands at 320 k-points) on 16 vCPUs (AMD EPYC), summing to 17 min.", "BoltzTraP2, band interpolation and Boltzmann transport (30 atoms, 10 bands, 518 irreducible k-points): 6 s on 4 vCPUs (Intel Xeon).", "Together these used 4.6 vCPU-hours."]}}